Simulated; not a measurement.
{"material": "amorphous Ta₀.₆Al₀.₄O₂.₁ on GaN", "family": "amorphous insulators on GaN and silicon carbide", "design": {"channel": "GaN", "host": "Ta", "guest": "Al", "share": 0.4, "nitrogen": 0}, "what": "one periodic stack of amorphous Ta₀.₆Al₀.₄O₂.₁ and GaN(0001), with two interfaces", "formula": "Al14Ga120Ta22H18N120O85", "method": "Quenched from the melt with the learned potential PET-MAD, and partly relaxed in r²SCAN with the channel's inner planes held. The barriers use this stack's line-up, HSE06 edges for the channel, and dielectric-dependent PBE0 edges for the vibrating glass. The channel is two mirrored halves, whose backs are capped with hydrogen and face each other across a gap.", "check_against_measurements": {"summary": "Barriers for holes were compared with 18 photoemission values from three groups, mostly of simple oxides on GaN. A change of insulator within one group's values was 0.63 eV off, against 1.03 eV for predicting no change, but among the metal oxides alone it was hardly better than predicting no change. Barriers for electrons failed the same check (1.6 eV off, no better than no change), and oxynitrides, the interface's own dipole and the other properties are unchecked.", "properties": {"barrier for holes": {"bar": "missed, with an error in a change of 0.63 eV, where 0.5 was allowed and predicting no change gives 1.03", "least_change_taken_as_resolved": "0.65 eV"}}, "failed": {"barrier for electrons": "an error in a change of 1.63 eV, against a bar of 0.50 and 1.60 for predicting no change"}}, "known_limit": "Against 12 measured cases on GaN and SiC, ten of this method's conduction edges were within about 0.8 eV, as often high as low. MgO's was about 3 eV too low, and that of an oxide of Al and Ti 1.5 eV too high. So a change in the barrier for electrons between insulators was no better than predicting none.", "caveats": ["By our own rule, a cell is partly crystallised if its cations' strongest Bragg peak is over half a perfect crystal's. Glassy ones have 0.15 to 0.4 of it, and some lie between.", "The hybrid's gaps of these glasses can miss those of real films by about 2 eV either way. Silica's is 9.9 eV against a measured 8.9 (Afanas'ev and Stesmans, 2000), and MgO's barriers on GaN are 2.3 eV for holes and 0.1 for electrons, against a measured 1.2 and 2.8 (Supardan and colleagues, 2019)."], "against_photoemission": "This very pair wasn't compared. In the check's Ta₂O₅ on GaN, the insulator's conduction edge over the channel's valence edge is 0.78 eV above one group's measured value, and the barrier for holes is 0.44 eV above one group's measured value. This design may miss by another amount.", "quench_ps": 13.8, "partly_crystallised": false, "strongest_bragg_peak_of_the_cations": 0.254, "barriers_ev": {"electrons": 2.162, "holes": 1.054}, "r2scan_gap_at_one_k_point_ev": 2.361, "largest_force_left_ev_angstrom": 0.078, "structure_from_learned_potential": {"lattice_angstrom": [[9.567, 5.524, 0.0], [-9.567, 5.524, 0.0], [0.0, 0.0, 46.13]], "sites_fractional": [["Ga", 0.9978, 0.5058, 0.6097], ["Ga", 0.1659, 0.8418, 0.6094], ["Ga", 0.9918, 0.9998, 0.6092], ["Ga", 0.1589, 0.333, 0.6081], ["Ga", 0.3296, 0.6661, 0.6096], ["Ga", 0.3306, 0.1656, 0.6016], ["Ga", 0.4904, 0.4989, 0.6073], ["Ga", 0.6633, 0.8334, 0.6056], ["Ga", 0.5049, 0.9981, 0.6094], ["Ga", 0.6682, 0.3395, 0.6099], ["Ga", 0.8272, 0.6687, 0.6083], ["Ga", 0.8324, 0.1732, 0.607], ["N", 0.1648, 0.6742, 0.5959], ["N", 0.3381, 0.0015, 0.5944], ["N", 0.1626, 0.1654, 0.5946], ["N", 0.3257, 0.4973, 0.5934], ["N", 0.495, 0.8304, 0.5936], ["N", 0.4979, 0.3338, 0.5946], ["N", 0.6594, 0.6618, 0.5935], ["N", 0.8302, 0.004, 0.5934], ["N", 0.6633, 0.171, 0.5952], ["N", 0.8312, 0.5036, 0.5943], ["N", 0.9965, 0.8361, 0.5952], ["N", 0.9996, 0.3417, 0.5936], ["Ga", 0.1664, 0.6672, 0.553], ["Ga", 0.3343, 0.9983, 0.5515], ["Ga", 0.1645, 0.1667, 0.5515], ["Ga", 0.3323, 0.5, 0.5518], ["Ga", 0.4988, 0.8324, 0.5518], ["Ga", 0.5019, 0.335, 0.5515], ["Ga", 0.6661, 0.6658, 0.5516], ["Ga", 0.8331, 0.0008, 0.5516], ["Ga", 0.666, 0.1674, 0.5525], ["Ga", 0.8336, 0.5004, 0.5523], ["Ga", 0.9995, 0.8335, 0.5525], ["Ga", 0.0002, 0.3353, 0.5518], ["N", 0.0, 0.5, 0.5381], ["N", 0.1667, 0.8333, 0.5381], ["N", 0.0, 0.0, 0.5381], ["N", 0.1667, 0.3333, 0.5381], ["N", 0.3333, 0.6667, 0.5381], ["N", 0.3333, 0.1667, 0.5381], ["N", 0.5, 0.5, 0.5381], ["N", 0.6667, 0.8333, 0.5381], ["N", 0.5, 0.0, 0.5381], ["N", 0.6667, 0.3333, 0.5381], ["N", 0.8333, 0.6667, 0.5381], ["N", 0.8333, 0.1667, 0.5381], ["Ga", 0.0, 0.5, 0.4956], ["Ga", 0.1667, 0.8333, 0.4956], ["Ga", 0.0, 0.0, 0.4956], ["Ga", 0.1667, 0.3333, 0.4956], ["Ga", 0.3333, 0.6667, 0.4956], ["Ga", 0.3333, 0.1667, 0.4956], ["Ga", 0.5, 0.5, 0.4956], ["Ga", 0.6667, 0.8333, 0.4956], ["Ga", 0.5, 0.0, 0.4956], ["Ga", 0.6667, 0.3333, 0.4956], ["Ga", 0.8333, 0.6667, 0.4956], ["Ga", 0.8333, 0.1667, 0.4956], ["N", 0.1667, 0.6667, 0.4817], ["N", 0.3333, 1.0, 0.4817], ["N", 0.1667, 0.1667, 0.4817], ["N", 0.3333, 0.5, 0.4817], ["N", 0.5, 0.8333, 0.4817], ["N", 0.5, 0.3333, 0.4817], ["N", 0.6667, 0.6667, 0.4817], ["N", 0.8333, 1.0, 0.4817], ["N", 0.6667, 0.1667, 0.4817], ["N", 0.8333, 0.5, 0.4817], ["N", 0.0, 0.8333, 0.4817], ["N", 1.0, 0.3333, 0.4817], ["Ga", 0.1667, 0.6667, 0.4393], ["Ga", 0.3333, 1.0, 0.4393], ["Ga", 0.1667, 0.1667, 0.4393], ["Ga", 0.3333, 0.5, 0.4393], ["Ga", 0.5, 0.8333, 0.4393], ["Ga", 0.5, 0.3333, 0.4393], ["Ga", 0.6667, 0.6667, 0.4393], ["Ga", 0.8333, 1.0, 0.4393], ["Ga", 0.6667, 0.1667, 0.4393], ["Ga", 0.8333, 0.5, 0.4393], ["Ga", 0.0, 0.8333, 0.4393], ["Ga", 1.0, 0.3333, 0.4393], ["N", 0.0, 0.5, 0.4254], ["N", 0.1667, 0.8333, 0.4254], ["N", 0.0, 0.0, 0.4254], ["N", 0.1667, 0.3333, 0.4254], ["N", 0.3333, 0.6667, 0.4254], ["N", 0.3333, 0.1667, 0.4254], ["N", 0.5, 0.5, 0.4254], ["N", 0.6667, 0.8333, 0.4254], ["N", 0.5, 0.0, 0.4254], ["N", 0.6667, 0.3333, 0.4254], ["N", 0.8333, 0.6667, 0.4254], ["N", 0.8333, 0.1667, 0.4254], ["Ga", 0.0, 0.5, 0.383], ["Ga", 0.1667, 0.8333, 0.383], ["Ga", 0.0, 0.0, 0.383], ["Ga", 0.1667, 0.3333, 0.383], ["Ga", 0.3333, 0.6667, 0.383], ["Ga", 0.3333, 0.1667, 0.383], ["Ga", 0.5, 0.5, 0.383], ["Ga", 0.6667, 0.8333, 0.383], ["Ga", 0.5, 0.0, 0.383], ["Ga", 0.6667, 0.3333, 0.383], ["Ga", 0.8333, 0.6667, 0.383], ["Ga", 0.8333, 0.1667, 0.383], ["N", 0.1667, 0.6667, 0.3691], ["N", 0.3333, 1.0, 0.3691], ["N", 0.1667, 0.1667, 0.3691], ["N", 0.3333, 0.5, 0.3691], ["N", 0.5, 0.8333, 0.3691], ["N", 0.5, 0.3333, 0.3691], ["N", 0.6667, 0.6667, 0.3691], ["N", 0.8333, 1.0, 0.3691], ["N", 0.6667, 0.1667, 0.3691], ["N", 0.8333, 0.5, 0.3691], ["N", 0.0, 0.8333, 0.3691], ["N", 1.0, 0.3333, 0.3691], ["H", 0.3333, 1.0, 0.347], ["H", 0.1667, 0.1667, 0.347], ["H", 0.3333, 0.5, 0.347], ["H", 0.5, 0.8333, 0.347], ["H", 0.6667, 0.6667, 0.347], ["H", 0.6667, 0.1667, 0.347], ["H", 0.8333, 0.5, 0.347], ["H", 0.0, 0.8333, 0.347], ["H", 1.0, 0.3333, 0.347], ["Ga", 0.998, 0.497, 0.0065], ["Ga", 0.1674, 0.8288, 0.9994], ["Ga", 0.0035, 0.9985, 0.0018], ["Ga", 0.1659, 0.3329, 0.9986], ["Ga", 0.3412, 0.6747, 0.9997], ["Ga", 0.3328, 0.1626, 0.0003], ["Ga", 0.5006, 0.4998, 0.0014], ["Ga", 0.6676, 0.8309, 0.0011], ["Ga", 0.4975, 0.9906, 0.9987], ["Ga", 0.6601, 0.3277, 0.998], ["Ga", 0.8322, 0.6658, 0.0007], ["Ga", 0.8311, 0.1596, 0.9986], ["N", 0.1646, 0.6631, 0.0142], ["N", 0.3332, 0.9947, 0.0137], ["N", 0.1699, 0.1696, 0.0139], ["N", 0.3308, 0.5008, 0.0125], ["N", 0.505, 0.8353, 0.0162], ["N", 0.4974, 0.3294, 0.0143], ["N", 0.6675, 0.6653, 0.0152], ["N", 0.8383, 0.0002, 0.0145], ["N", 0.6676, 0.1654, 0.0127], ["N", 0.8289, 0.4938, 0.0135], ["N", 0.0015, 0.8301, 0.0139], ["N", 0.9969, 0.3286, 0.0131], ["Ga", 0.1681, 0.668, 0.0569], ["Ga", 0.3342, 0.9993, 0.056], ["Ga", 0.1678, 0.1674, 0.0562], ["Ga", 0.333, 0.5005, 0.0556], ["Ga", 0.5011, 0.8345, 0.057], ["Ga", 0.4998, 0.3325, 0.0563], ["Ga", 0.6667, 0.6672, 0.0567], ["Ga", 0.8335, 0.9999, 0.0564], ["Ga", 0.6668, 0.1664, 0.0553], ["Ga", 0.8308, 0.4987, 0.0567], ["Ga", 0.0004, 0.8328, 0.0563], ["Ga", 0.9993, 0.3306, 0.0566], ["N", 0.0, 0.5, 0.0702], ["N", 0.1667, 0.8333, 0.0702], ["N", 0.0, 0.0, 0.0702], ["N", 0.1667, 0.3333, 0.0702], ["N", 0.3333, 0.6667, 0.0702], ["N", 0.3333, 0.1667, 0.0702], ["N", 0.5, 0.5, 0.0702], ["N", 0.6667, 0.8333, 0.0702], ["N", 0.5, 0.0, 0.0702], ["N", 0.6667, 0.3333, 0.0702], ["N", 0.8333, 0.6667, 0.0702], ["N", 0.8333, 0.1667, 0.0702], ["Ga", 0.0, 0.5, 0.1126], ["Ga", 0.1667, 0.8333, 0.1126], ["Ga", 0.0, 0.0, 0.1126], ["Ga", 0.1667, 0.3333, 0.1126], ["Ga", 0.3333, 0.6667, 0.1126], ["Ga", 0.3333, 0.1667, 0.1126], ["Ga", 0.5, 0.5, 0.1126], ["Ga", 0.6667, 0.8333, 0.1126], ["Ga", 0.5, 0.0, 0.1126], ["Ga", 0.6667, 0.3333, 0.1126], ["Ga", 0.8333, 0.6667, 0.1126], ["Ga", 0.8333, 0.1667, 0.1126], ["N", 0.1667, 0.6667, 0.1265], ["N", 0.3333, 1.0, 0.1265], ["N", 0.1667, 0.1667, 0.1265], ["N", 0.3333, 0.5, 0.1265], ["N", 0.5, 0.8333, 0.1265], ["N", 0.5, 0.3333, 0.1265], ["N", 0.6667, 0.6667, 0.1265], ["N", 0.8333, 1.0, 0.1265], ["N", 0.6667, 0.1667, 0.1265], ["N", 0.8333, 0.5, 0.1265], ["N", 0.0, 0.8333, 0.1265], ["N", 1.0, 0.3333, 0.1265], ["Ga", 0.1667, 0.6667, 0.1689], ["Ga", 0.3333, 1.0, 0.1689], ["Ga", 0.1667, 0.1667, 0.1689], ["Ga", 0.3333, 0.5, 0.1689], ["Ga", 0.5, 0.8333, 0.1689], ["Ga", 0.5, 0.3333, 0.1689], ["Ga", 0.6667, 0.6667, 0.1689], ["Ga", 0.8333, 1.0, 0.1689], ["Ga", 0.6667, 0.1667, 0.1689], ["Ga", 0.8333, 0.5, 0.1689], ["Ga", 0.0, 0.8333, 0.1689], ["Ga", 1.0, 0.3333, 0.1689], ["N", 0.0, 0.5, 0.1828], ["N", 0.1667, 0.8333, 0.1828], ["N", 0.0, 0.0, 0.1828], ["N", 0.1667, 0.3333, 0.1828], ["N", 0.3333, 0.6667, 0.1828], ["N", 0.3333, 0.1667, 0.1828], ["N", 0.5, 0.5, 0.1828], ["N", 0.6667, 0.8333, 0.1828], ["N", 0.5, 0.0, 0.1828], ["N", 0.6667, 0.3333, 0.1828], ["N", 0.8333, 0.6667, 0.1828], ["N", 0.8333, 0.1667, 0.1828], ["Ga", 0.0, 0.5, 0.2252], ["Ga", 0.1667, 0.8333, 0.2252], ["Ga", 0.0, 0.0, 0.2252], ["Ga", 0.1667, 0.3333, 0.2252], ["Ga", 0.3333, 0.6667, 0.2252], ["Ga", 0.3333, 0.1667, 0.2252], ["Ga", 0.5, 0.5, 0.2252], ["Ga", 0.6667, 0.8333, 0.2252], ["Ga", 0.5, 0.0, 0.2252], ["Ga", 0.6667, 0.3333, 0.2252], ["Ga", 0.8333, 0.6667, 0.2252], ["Ga", 0.8333, 0.1667, 0.2252], ["N", 0.1667, 0.6667, 0.2391], ["N", 0.3333, 1.0, 0.2391], ["N", 0.1667, 0.1667, 0.2391], ["N", 0.3333, 0.5, 0.2391], ["N", 0.5, 0.8333, 0.2391], ["N", 0.5, 0.3333, 0.2391], ["N", 0.6667, 0.6667, 0.2391], ["N", 0.8333, 1.0, 0.2391], ["N", 0.6667, 0.1667, 0.2391], ["N", 0.8333, 0.5, 0.2391], ["N", 0.0, 0.8333, 0.2391], ["N", 1.0, 0.3333, 0.2391], ["H", 0.3333, 1.0, 0.2612], ["H", 0.1667, 0.1667, 0.2612], ["H", 0.3333, 0.5, 0.2612], ["H", 0.5, 0.8333, 0.2612], ["H", 0.6667, 0.6667, 0.2612], ["H", 0.6667, 0.1667, 0.2612], ["H", 0.8333, 0.5, 0.2612], ["H", 0.0, 0.8333, 0.2612], ["H", 1.0, 0.3333, 0.2612], ["O", 0.9737, 0.5344, 0.6487], ["Ta", 0.5602, 0.9551, 0.6873], ["O", 0.5161, 0.4008, 0.9082], ["O", 0.9569, 0.9742, 0.7518], ["O", 0.2991, 0.4551, 0.6989], ["O", 0.1954, 0.57, 0.8516], ["O", 0.183, 0.8423, 0.8539], ["O", 0.9794, 0.3177, 0.6993], ["O", 0.0989, 0.6872, 0.8064], ["O", 0.8068, 0.6752, 0.7446], ["O", 0.6524, 0.5755, 0.8588], ["O", 0.6983, 0.2648, 0.8675], ["O", 0.8497, 0.0814, 0.7955], ["Al", 0.2386, 0.7407, 0.9402], ["O", 0.6805, 0.0226, 0.8432], ["Ta", 0.141, 0.4029, 0.9224], ["O", 0.8177, 0.6788, 0.6485], ["O", 0.6097, 0.1519, 0.6924], ["Ta", 0.8663, 0.2662, 0.7859], ["O", 0.2862, 0.7808, 0.7547], ["O", 0.3607, 0.7644, 0.9663], ["Ta", 0.2977, 0.9989, 0.8783], ["O", 0.7513, 0.5779, 0.8039], ["O", 0.7945, 0.4802, 0.9136], ["Ta", 0.1266, 0.8796, 0.7994], ["Ta", 0.2921, 0.2304, 0.8289], ["Ta", 0.7874, 0.2465, 0.7094], ["O", 0.2392, 0.5566, 0.7923], ["O", 0.5451, 0.952, 0.7311], ["O", 0.9612, 0.1429, 0.8581], ["O", 0.0892, 0.1753, 0.7025], ["Al", 0.4889, 0.1602, 0.943], ["Al", 0.9628, 0.0979, 0.9412], ["O", 0.6887, 0.822, 0.6438], ["Al", 0.4598, 0.8371, 0.8886], ["O", 0.6826, 0.792, 0.8128], ["O", 0.0666, 0.8114, 0.7619], ["Ta", 0.9668, 0.1636, 0.6705], ["O", 0.8303, 0.1261, 0.9577], ["Al", 0.5284, 0.3836, 0.6676], ["O", 0.0768, 0.1953, 0.9115], ["Ta", 0.4903, 0.5197, 0.8837], ["O", 0.5581, 0.7756, 0.6928], ["Al", 0.1629, 0.4537, 0.8238], ["O", 0.3058, 0.8128, 0.9062], ["O", 0.7625, 0.2189, 0.7489], ["O", 0.6603, 0.8455, 0.963], ["Ta", 0.0013, 0.042, 0.8803], ["O", 0.3266, 0.1244, 0.9602], ["Ta", 0.441, 0.9615, 0.7615], ["O", 0.3847, 0.3841, 0.8556], ["Ta", 0.6597, 0.5215, 0.9381], ["O", 0.6613, 0.6627, 0.9135], ["O", 0.9633, 0.8226, 0.8246], ["Ta", 0.7735, 0.7201, 0.8336], ["O", 0.8633, 0.2138, 0.6452], ["O", 0.1484, 0.325, 0.6486], ["O", 0.8654, 0.9654, 0.9151], ["O", 0.1577, 0.8304, 0.9585], ["Al", 0.654, 0.9805, 0.9462], ["O", 0.5344, 0.971, 0.6474], ["O", 0.5505, 0.9556, 0.7923], ["O", 0.4484, 0.4648, 0.6473], ["Ta", 0.2778, 0.0135, 0.6804], ["Al", 0.1657, 0.9854, 0.9444], ["O", 0.842, 0.8494, 0.6989], ["Al", 0.6874, 0.9503, 0.81], ["O", 0.6411, 0.5401, 0.6882], ["O", 0.5424, 0.0444, 0.9592], ["O", 0.1917, 0.9259, 0.6461], ["O", 0.943, 0.5725, 0.8597], ["O", 0.4171, 0.1433, 0.8475], ["Ta", 0.769, 0.5247, 0.767], ["O", 0.1361, 0.5548, 0.9394], ["O", 0.1223, 0.3094, 0.9593], ["Ta", 0.1677, 0.3385, 0.726], ["O", 0.796, 0.4192, 0.7044], ["Ta", 0.8568, 0.4215, 0.8837], ["O", 0.982, 0.3703, 0.8985], ["O", 0.1857, 0.3105, 0.8194], ["O", 0.0357, 0.0132, 0.9617], ["O", 0.413, 0.2754, 0.7984], ["Ta", 0.5885, 0.124, 0.8409], ["Al", 0.7039, 0.8297, 0.8986], ["O", 0.597, 0.3923, 0.7547], ["O", 0.4524, 0.9561, 0.864], ["O", 0.5209, 0.7184, 0.8789], ["O", 0.3146, 0.4843, 0.9061], ["Al", 0.4192, 0.2643, 0.7606], ["O", 0.7786, 0.0637, 0.6921], ["Al", 0.1153, 0.6667, 0.8448], ["O", 0.1787, 0.0845, 0.8598], ["O", 0.1305, 0.0667, 0.799], ["O", 0.6974, 0.2262, 0.8066], ["O", 0.622, 0.3236, 0.9579], ["O", 0.147, 0.9701, 0.7095], ["Ta", 0.8554, 0.5562, 0.6737], ["O", 0.9855, 0.034, 0.6479], ["O", 0.29, 0.299, 0.7468], ["O", 0.0275, 0.2569, 0.7633], ["Ta", 0.6876, 0.7307, 0.6772], ["O", 0.3931, 0.2079, 0.6737], ["O", 0.9679, 0.6971, 0.6991], ["Ta", 0.144, 0.6088, 0.7683], ["O", 0.4181, 0.111, 0.7495], ["O", 0.5166, 0.5016, 0.9626], ["Al", 0.2999, 0.48, 0.6619], ["O", 0.8255, 0.8541, 0.8679], ["O", 0.6686, 0.3857, 0.6486], ["Al", 0.0103, 0.101, 0.7792], ["O", 0.8133, 0.6333, 0.9621], ["O", 0.6156, 0.9277, 0.91], ["O", 0.4314, 0.1059, 0.9081], ["O", 0.3637, 0.9166, 0.6916], ["O", 0.1468, 0.9704, 0.9071], ["O", 0.9823, 0.3773, 0.815], ["O", 0.317, 0.9648, 0.798], ["Ta", 0.9693, 0.8467, 0.7277], ["O", 0.9181, 0.4781, 0.7687], ["O", 0.143, 0.5001, 0.738], ["O", 0.3164, 0.6304, 0.6475]]}, "structure_after_r2scan": {"lattice_angstrom": [[9.567, 5.524, 0.0], [-9.567, 5.524, 0.0], [0.0, 0.0, 46.13]], "sites_fractional": [["Ga", 0.9997, 0.5055, 0.6094], ["Ga", 0.1679, 0.8414, 0.6096], ["Ga", 0.9945, 0.0002, 0.6089], ["Ga", 0.1617, 0.3332, 0.608], ["Ga", 0.3319, 0.6659, 0.6096], ["Ga", 0.3328, 0.1657, 0.6024], ["Ga", 0.4931, 0.499, 0.6073], ["Ga", 0.6658, 0.8335, 0.606], ["Ga", 0.5078, 0.9978, 0.6101], ["Ga", 0.6702, 0.3396, 0.6097], ["Ga", 0.8295, 0.6685, 0.6082], ["Ga", 0.8348, 0.1729, 0.6076], ["N", 0.1672, 0.6741, 0.5959], ["N", 0.3406, 0.0018, 0.5948], ["N", 0.1651, 0.1659, 0.5945], ["N", 0.3283, 0.4973, 0.5934], ["N", 0.4977, 0.8308, 0.5939], ["N", 0.4998, 0.3338, 0.5945], ["N", 0.6619, 0.6623, 0.5935], ["N", 0.8322, 0.0041, 0.5935], ["N", 0.6657, 0.1707, 0.5954], ["N", 0.8333, 0.5038, 0.5941], ["N", 0.999, 0.8363, 0.5952], ["N", 0.0017, 0.3414, 0.5937], ["Ga", 0.1667, 0.6673, 0.5531], ["Ga", 0.3348, 0.9985, 0.5518], ["Ga", 0.1651, 0.1668, 0.5516], ["Ga", 0.3325, 0.5, 0.5519], ["Ga", 0.4991, 0.8325, 0.5521], ["Ga", 0.5018, 0.3349, 0.5516], ["Ga", 0.6663, 0.6659, 0.5517], ["Ga", 0.8333, 0.0009, 0.5518], ["Ga", 0.6663, 0.1672, 0.5527], ["Ga", 0.8338, 0.5006, 0.5523], ["Ga", 0.9998, 0.8336, 0.5526], ["Ga", 0.0004, 0.3352, 0.552], ["N", 0.0, 0.5, 0.5381], ["N", 0.1667, 0.8333, 0.5381], ["N", 0.0, 0.0, 0.5381], ["N", 0.1667, 0.3333, 0.5381], ["N", 0.3333, 0.6667, 0.5381], ["N", 0.3333, 0.1667, 0.5381], ["N", 0.5, 0.5, 0.5381], ["N", 0.6667, 0.8333, 0.5381], ["N", 0.5, 0.0, 0.5381], ["N", 0.6667, 0.3333, 0.5381], ["N", 0.8333, 0.6667, 0.5381], ["N", 0.8333, 0.1667, 0.5381], ["Ga", 0.0, 0.5, 0.4956], ["Ga", 0.1667, 0.8333, 0.4956], ["Ga", 0.0, 0.0, 0.4956], ["Ga", 0.1667, 0.3333, 0.4956], ["Ga", 0.3333, 0.6667, 0.4956], ["Ga", 0.3333, 0.1667, 0.4956], ["Ga", 0.5, 0.5, 0.4956], ["Ga", 0.6667, 0.8333, 0.4956], ["Ga", 0.5, 0.0, 0.4956], ["Ga", 0.6667, 0.3333, 0.4956], ["Ga", 0.8333, 0.6667, 0.4956], ["Ga", 0.8333, 0.1667, 0.4956], ["N", 0.1667, 0.6667, 0.4817], ["N", 0.3333, 1.0, 0.4817], ["N", 0.1667, 0.1667, 0.4817], ["N", 0.3333, 0.5, 0.4817], ["N", 0.5, 0.8333, 0.4817], ["N", 0.5, 0.3333, 0.4817], ["N", 0.6667, 0.6667, 0.4817], ["N", 0.8333, 1.0, 0.4817], ["N", 0.6667, 0.1667, 0.4817], ["N", 0.8333, 0.5, 0.4817], ["N", 0.0, 0.8333, 0.4817], ["N", 1.0, 0.3333, 0.4817], ["Ga", 0.1667, 0.6667, 0.4393], ["Ga", 0.3333, 1.0, 0.4393], ["Ga", 0.1667, 0.1667, 0.4393], ["Ga", 0.3333, 0.5, 0.4393], ["Ga", 0.5, 0.8333, 0.4393], ["Ga", 0.5, 0.3333, 0.4393], ["Ga", 0.6667, 0.6667, 0.4393], ["Ga", 0.8333, 1.0, 0.4393], ["Ga", 0.6667, 0.1667, 0.4393], ["Ga", 0.8333, 0.5, 0.4393], ["Ga", 0.0, 0.8333, 0.4393], ["Ga", 1.0, 0.3333, 0.4393], ["N", 0.0, 0.5, 0.4254], ["N", 0.1667, 0.8333, 0.4254], ["N", 0.0, 0.0, 0.4254], ["N", 0.1667, 0.3333, 0.4254], ["N", 0.3333, 0.6667, 0.4254], ["N", 0.3333, 0.1667, 0.4254], ["N", 0.5, 0.5, 0.4254], ["N", 0.6667, 0.8333, 0.4254], ["N", 0.5, 0.0, 0.4254], ["N", 0.6667, 0.3333, 0.4254], ["N", 0.8333, 0.6667, 0.4254], ["N", 0.8333, 0.1667, 0.4254], ["Ga", 0.0, 0.5, 0.383], ["Ga", 0.1667, 0.8333, 0.383], ["Ga", 0.0, 0.0, 0.383], ["Ga", 0.1667, 0.3333, 0.383], ["Ga", 0.3333, 0.6667, 0.383], ["Ga", 0.3333, 0.1667, 0.383], ["Ga", 0.5, 0.5, 0.383], ["Ga", 0.6667, 0.8333, 0.383], ["Ga", 0.5, 0.0, 0.383], ["Ga", 0.6667, 0.3333, 0.383], ["Ga", 0.8333, 0.6667, 0.383], ["Ga", 0.8333, 0.1667, 0.383], ["N", 0.1667, 0.6667, 0.3691], ["N", 0.3333, 1.0, 0.3691], ["N", 0.1667, 0.1667, 0.3691], ["N", 0.3333, 0.5, 0.3691], ["N", 0.5, 0.8333, 0.3691], ["N", 0.5, 0.3333, 0.3691], ["N", 0.6667, 0.6667, 0.3691], ["N", 0.8333, 1.0, 0.3691], ["N", 0.6667, 0.1667, 0.3691], ["N", 0.8333, 0.5, 0.3691], ["N", 0.0, 0.8333, 0.3691], ["N", 1.0, 0.3333, 0.3691], ["H", 0.3333, 1.0, 0.347], ["H", 0.1667, 0.1667, 0.347], ["H", 0.3333, 0.5, 0.347], ["H", 0.5, 0.8333, 0.347], ["H", 0.6667, 0.6667, 0.347], ["H", 0.6667, 0.1667, 0.347], ["H", 0.8333, 0.5, 0.347], ["H", 0.0, 0.8333, 0.347], ["H", 1.0, 0.3333, 0.347], ["Ga", 0.9987, 0.4972, 0.0056], ["Ga", 0.1677, 0.8287, 0.9993], ["Ga", 0.0034, 0.9981, 0.0014], ["Ga", 0.1662, 0.3325, 0.9984], ["Ga", 0.3415, 0.6738, 0.9993], ["Ga", 0.333, 0.1628, 0.0001], ["Ga", 0.501, 0.4993, 0.0011], ["Ga", 0.6674, 0.8303, 0.0009], ["Ga", 0.4997, 0.9933, 0.9993], ["Ga", 0.6607, 0.3279, 0.9981], ["Ga", 0.8319, 0.6652, 0.0004], ["Ga", 0.8319, 0.1594, 0.9983], ["N", 0.1655, 0.6633, 0.0139], ["N", 0.3337, 0.995, 0.0137], ["N", 0.17, 0.1691, 0.0137], ["N", 0.3313, 0.5002, 0.0125], ["N", 0.5044, 0.8353, 0.0159], ["N", 0.4977, 0.329, 0.0142], ["N", 0.6676, 0.665, 0.0152], ["N", 0.8388, 0.0002, 0.0144], ["N", 0.6691, 0.1661, 0.0128], ["N", 0.8295, 0.4938, 0.0134], ["N", 0.0018, 0.83, 0.0137], ["N", 0.9974, 0.3287, 0.0129], ["Ga", 0.1681, 0.6679, 0.0566], ["Ga", 0.3341, 0.9994, 0.0559], ["Ga", 0.1678, 0.1675, 0.0561], ["Ga", 0.333, 0.5004, 0.0555], ["Ga", 0.501, 0.8344, 0.0568], ["Ga", 0.4996, 0.3325, 0.0562], ["Ga", 0.6667, 0.6671, 0.0566], ["Ga", 0.8336, 0.9999, 0.0562], ["Ga", 0.6671, 0.1666, 0.0553], ["Ga", 0.831, 0.4987, 0.0564], ["Ga", 0.0003, 0.8329, 0.0561], ["Ga", 0.9993, 0.3308, 0.0563], ["N", 0.0, 0.5, 0.0702], ["N", 0.1667, 0.8333, 0.0702], ["N", 0.0, 0.0, 0.0702], ["N", 0.1667, 0.3333, 0.0702], ["N", 0.3333, 0.6667, 0.0702], ["N", 0.3333, 0.1667, 0.0702], ["N", 0.5, 0.5, 0.0702], ["N", 0.6667, 0.8333, 0.0702], ["N", 0.5, 0.0, 0.0702], ["N", 0.6667, 0.3333, 0.0702], ["N", 0.8333, 0.6667, 0.0702], ["N", 0.8333, 0.1667, 0.0702], ["Ga", 0.0, 0.5, 0.1126], ["Ga", 0.1667, 0.8333, 0.1126], ["Ga", 0.0, 0.0, 0.1126], ["Ga", 0.1667, 0.3333, 0.1126], ["Ga", 0.3333, 0.6667, 0.1126], ["Ga", 0.3333, 0.1667, 0.1126], ["Ga", 0.5, 0.5, 0.1126], ["Ga", 0.6667, 0.8333, 0.1126], ["Ga", 0.5, 0.0, 0.1126], ["Ga", 0.6667, 0.3333, 0.1126], ["Ga", 0.8333, 0.6667, 0.1126], ["Ga", 0.8333, 0.1667, 0.1126], ["N", 0.1667, 0.6667, 0.1265], ["N", 0.3333, 1.0, 0.1265], ["N", 0.1667, 0.1667, 0.1265], ["N", 0.3333, 0.5, 0.1265], ["N", 0.5, 0.8333, 0.1265], ["N", 0.5, 0.3333, 0.1265], ["N", 0.6667, 0.6667, 0.1265], ["N", 0.8333, 1.0, 0.1265], ["N", 0.6667, 0.1667, 0.1265], ["N", 0.8333, 0.5, 0.1265], ["N", 0.0, 0.8333, 0.1265], ["N", 1.0, 0.3333, 0.1265], ["Ga", 0.1667, 0.6667, 0.1689], ["Ga", 0.3333, 1.0, 0.1689], ["Ga", 0.1667, 0.1667, 0.1689], ["Ga", 0.3333, 0.5, 0.1689], ["Ga", 0.5, 0.8333, 0.1689], ["Ga", 0.5, 0.3333, 0.1689], ["Ga", 0.6667, 0.6667, 0.1689], ["Ga", 0.8333, 1.0, 0.1689], ["Ga", 0.6667, 0.1667, 0.1689], ["Ga", 0.8333, 0.5, 0.1689], ["Ga", 0.0, 0.8333, 0.1689], ["Ga", 1.0, 0.3333, 0.1689], ["N", 0.0, 0.5, 0.1828], ["N", 0.1667, 0.8333, 0.1828], ["N", 0.0, 0.0, 0.1828], ["N", 0.1667, 0.3333, 0.1828], ["N", 0.3333, 0.6667, 0.1828], ["N", 0.3333, 0.1667, 0.1828], ["N", 0.5, 0.5, 0.1828], ["N", 0.6667, 0.8333, 0.1828], ["N", 0.5, 0.0, 0.1828], ["N", 0.6667, 0.3333, 0.1828], ["N", 0.8333, 0.6667, 0.1828], ["N", 0.8333, 0.1667, 0.1828], ["Ga", 0.0, 0.5, 0.2252], ["Ga", 0.1667, 0.8333, 0.2252], ["Ga", 0.0, 0.0, 0.2252], ["Ga", 0.1667, 0.3333, 0.2252], ["Ga", 0.3333, 0.6667, 0.2252], ["Ga", 0.3333, 0.1667, 0.2252], ["Ga", 0.5, 0.5, 0.2252], ["Ga", 0.6667, 0.8333, 0.2252], ["Ga", 0.5, 0.0, 0.2252], ["Ga", 0.6667, 0.3333, 0.2252], ["Ga", 0.8333, 0.6667, 0.2252], ["Ga", 0.8333, 0.1667, 0.2252], ["N", 0.1667, 0.6667, 0.2391], ["N", 0.3333, 1.0, 0.2391], ["N", 0.1667, 0.1667, 0.2391], ["N", 0.3333, 0.5, 0.2391], ["N", 0.5, 0.8333, 0.2391], ["N", 0.5, 0.3333, 0.2391], ["N", 0.6667, 0.6667, 0.2391], ["N", 0.8333, 1.0, 0.2391], ["N", 0.6667, 0.1667, 0.2391], ["N", 0.8333, 0.5, 0.2391], ["N", 0.0, 0.8333, 0.2391], ["N", 1.0, 0.3333, 0.2391], ["H", 0.3333, 1.0, 0.2612], ["H", 0.1667, 0.1667, 0.2612], ["H", 0.3333, 0.5, 0.2612], ["H", 0.5, 0.8333, 0.2612], ["H", 0.6667, 0.6667, 0.2612], ["H", 0.6667, 0.1667, 0.2612], ["H", 0.8333, 0.5, 0.2612], ["H", 0.0, 0.8333, 0.2612], ["H", 1.0, 0.3333, 0.2612], ["O", 0.9785, 0.5337, 0.6483], ["Ta", 0.5652, 0.9555, 0.6884], ["O", 0.5144, 0.3983, 0.9082], ["O", 0.9526, 0.9677, 0.7518], ["O", 0.3062, 0.4543, 0.6989], ["O", 0.1982, 0.563, 0.8529], ["O", 0.1841, 0.834, 0.8556], ["O", 0.9912, 0.3202, 0.6993], ["O", 0.1066, 0.6856, 0.8077], ["O", 0.8107, 0.6709, 0.7431], ["O", 0.6519, 0.5751, 0.8582], ["O", 0.6964, 0.2572, 0.8665], ["O", 0.8628, 0.0885, 0.7965], ["Al", 0.2387, 0.7353, 0.9398], ["O", 0.6884, 0.0217, 0.8447], ["Ta", 0.1391, 0.3997, 0.9221], ["O", 0.8213, 0.6777, 0.6483], ["O", 0.6177, 0.1517, 0.6938], ["Ta", 0.8847, 0.2742, 0.7841], ["O", 0.2863, 0.7749, 0.7577], ["O", 0.3618, 0.7503, 0.9644], ["Ta", 0.3013, 0.9954, 0.8784], ["O", 0.7582, 0.5806, 0.8034], ["O", 0.7893, 0.4732, 0.9137], ["Ta", 0.1301, 0.8751, 0.8002], ["Ta", 0.2968, 0.2245, 0.8286], ["Ta", 0.7992, 0.2481, 0.7093], ["O", 0.2935, 0.5849, 0.7958], ["O", 0.5449, 0.9459, 0.7327], ["O", 0.9727, 0.1404, 0.8568], ["O", 0.0989, 0.1732, 0.7019], ["Al", 0.4886, 0.1572, 0.9432], ["Al", 0.963, 0.0963, 0.9408], ["O", 0.6923, 0.8208, 0.644], ["Al", 0.4619, 0.8352, 0.8886], ["O", 0.6912, 0.7975, 0.8121], ["O", 0.0683, 0.8164, 0.7629], ["Ta", 0.9754, 0.1639, 0.6706], ["O", 0.8299, 0.1244, 0.9575], ["Al", 0.533, 0.3828, 0.6676], ["O", 0.0777, 0.1921, 0.9112], ["Ta", 0.49, 0.5174, 0.8835], ["O", 0.5659, 0.7775, 0.6933], ["Al", 0.1967, 0.4647, 0.824], ["O", 0.3081, 0.8104, 0.9061], ["O", 0.7753, 0.2169, 0.749], ["O", 0.6628, 0.8453, 0.9629], ["Ta", 0.0046, 0.0377, 0.8801], ["O", 0.3265, 0.1226, 0.9602], ["Ta", 0.4424, 0.9567, 0.7633], ["O", 0.3852, 0.3815, 0.8555], ["Ta", 0.6597, 0.5192, 0.9379], ["O", 0.6628, 0.6608, 0.9133], ["O", 0.9679, 0.8211, 0.8255], ["Ta", 0.7759, 0.7192, 0.8332], ["O", 0.8682, 0.2125, 0.6457], ["O", 0.1542, 0.3256, 0.6485], ["O", 0.8659, 0.964, 0.9147], ["O", 0.1624, 0.8297, 0.9583], ["Al", 0.6532, 0.9781, 0.9461], ["O", 0.5414, 0.9722, 0.6481], ["O", 0.5634, 0.9768, 0.7955], ["O", 0.4535, 0.4651, 0.6473], ["Ta", 0.281, 0.0119, 0.6806], ["Al", 0.1668, 0.9833, 0.9442], ["O", 0.8499, 0.8515, 0.6981], ["Al", 0.7009, 0.9582, 0.8108], ["O", 0.6463, 0.5388, 0.6881], ["O", 0.5406, 0.0401, 0.9595], ["O", 0.195, 0.9217, 0.6466], ["O", 0.9422, 0.5596, 0.8594], ["O", 0.4217, 0.1398, 0.8478], ["Ta", 0.7773, 0.5246, 0.7667], ["O", 0.1284, 0.5502, 0.9386], ["O", 0.1207, 0.3071, 0.9591], ["Ta", 0.1803, 0.3341, 0.7266], ["O", 0.8038, 0.4185, 0.7038], ["Ta", 0.8509, 0.4116, 0.8841], ["O", 0.9753, 0.3593, 0.8986], ["O", 0.1962, 0.3101, 0.8183], ["O", 0.0366, 0.0115, 0.9614], ["O", 0.4214, 0.27, 0.7988], ["Ta", 0.5919, 0.1163, 0.8389], ["Al", 0.7051, 0.828, 0.8984], ["O", 0.6075, 0.3856, 0.7548], ["O", 0.4563, 0.9536, 0.8635], ["O", 0.5226, 0.7173, 0.8788], ["O", 0.3129, 0.4819, 0.9059], ["Al", 0.4308, 0.2608, 0.761], ["O", 0.7865, 0.065, 0.6926], ["Al", 0.1165, 0.6588, 0.846], ["O", 0.1832, 0.0787, 0.8595], ["O", 0.1357, 0.0637, 0.7993], ["O", 0.7321, 0.2408, 0.8083], ["O", 0.6212, 0.3203, 0.9581], ["O", 0.1521, 0.9676, 0.7101], ["Ta", 0.8618, 0.5567, 0.6735], ["O", 0.9916, 0.0344, 0.6476], ["O", 0.3053, 0.2958, 0.7461], ["O", 0.0362, 0.2446, 0.7614], ["Ta", 0.693, 0.7299, 0.6773], ["O", 0.3978, 0.2057, 0.6728], ["O", 0.9749, 0.6981, 0.6983], ["Ta", 0.1623, 0.5967, 0.7736], ["O", 0.4214, 0.104, 0.7499], ["O", 0.516, 0.4992, 0.9624], ["Al", 0.3055, 0.4806, 0.6621], ["O", 0.827, 0.8522, 0.8679], ["O", 0.672, 0.385, 0.6482], ["Al", 0.0137, 0.0934, 0.7792], ["O", 0.8134, 0.632, 0.9619], ["O", 0.6168, 0.9267, 0.91], ["O", 0.4322, 0.1018, 0.9085], ["O", 0.37, 0.9181, 0.6919], ["O", 0.147, 0.9686, 0.9069], ["O", 0.0369, 0.4167, 0.8047], ["O", 0.3218, 0.9642, 0.7993], ["Ta", 0.9724, 0.8446, 0.7279], ["O", 0.9233, 0.4786, 0.7669], ["O", 0.1621, 0.4931, 0.7423], ["O", 0.3228, 0.6307, 0.6475]]}, "definitions": "The barrier for holes is the channel's valence edge less the insulator's, and that for electrons is the insulator's conduction edge less the channel's. By our own rule, the glass's valence edge passes over one filled level for every 20 anions, which in oxides usually puts it 0.2 to 0.7 eV under the highest, and with nitrogen can put it further. Its conduction edge passes over up to as many empty levels that are spread over fewer than ten atoms.", "run_times": ["r²SCAN and HSE06 on the channel's crystal (4 atoms): 11 s on 16 vCPUs (Intel Xeon).", "melt, quench and vibrations of the glass with PET-MAD, 6 runs (105 atoms): 1,544 to 1,998 s each on 4 vCPUs (AMD EPYC, Intel Xeon).", "r²SCAN relaxation of the glass in the DFT code, 6 runs (105 atoms): 143 to 488 s each on 16 vCPUs (AMD EPYC).", "levels of the glass in the DFT code, once with HSE06 and twice with dielectric-dependent PBE0, 6 runs (105 atoms): 181 to 343 s each on 16 vCPUs (AMD EPYC).", "melt and quench of the insulator on the channel with PET-MAD, 10 runs (289 atoms): 685 to 1,797 s each on 16 vCPUs (AMD EPYC, Intel Xeon).", "r²SCAN relaxation of the stack in the DFT code, 10 runs (379 atoms): 431 to 645 s each on 16 vCPUs (AMD EPYC, Intel Xeon)."]}